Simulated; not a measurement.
{"formula": "Ti3Cu5", "space_group": "Fmmm", "property": "relaxed structure and formation energy", "method": {"name": "r²SCAN", "program": "dft", "known_error": "On alloys and other crystals with few anions or none in our tests, it missed measured formation enthalpies by 0.05 eV per atom and volumes by 1.5% on average. Its competing phases and elements may have used any of our builds. Put on one zero, their energies agreed within 0.13 meV per atom in nine of ten, but about one magnetic run in fifty ended in another state."}, "notes": ["A learned potential took the relaxation's first steps, and DFT finished it. No distortion of lower symmetry was looked for, except any that an order of spins or orbitals brings, so the crystal may be unstable against one.", "The hull is built from a list of measured and predicted phases of these elements, in the same method. Most of those were relaxed by a learned potential and then loosely by DFT, which in a few left the potential's cell as it was.", "In our tests the cohesive energies of 22 transition metals missed by 0.4 eV per atom on average, and a compound carries its elements' errors in proportion.", "The states at the Fermi level are averaged over about 0.1 eV.", "A label such as Ti1 counts that element's sites, in the structure's order.", "The formation energy is relative to ω-Ti (lower in r²SCAN than its usual form) and fcc Cu.", "r²SCAN can give a metal moments that are too large, or that the real one lacks, and can choose the wrong order."], "structure": {"cell": {"a": 5.554, "b": 6.742, "c": 11.563}, "sites": [["Ti", "4a", 0, 0, 0], ["Ti", "8i", 0, 0, 0.2623], ["Cu", "4b", 0, 0, 0.5], ["Cu", "16j", 0.25, 0.25, 0.118]], "relaxed_in": "r²SCAN", "before_relaxation": {"source": "a calculated one from the Alexandria database", "space_group": "Fmmm", "cell": {"a": 5.382, "b": 6.907, "c": 11.896}, "sites": [["Ti", "4a", 0, 0, 0], ["Ti", "8i", 0, 0, 0.262], ["Cu", "4b", 0, 0, 0.5], ["Cu", "16j", 0.25, 0.25, 0.117]]}}, "values": {"formation_energy_eV_per_atom": -0.049, "energy_above_hull_meV_per_atom": 85, "cohesive_energy_eV_per_atom": 4.24, "band_gap_eV": 0.0, "states_at_fermi_level_per_eV_per_atom": 0.72, "unenhanced_sommerfeld_coefficient_mJ_per_K2_per_mol_of_atoms": 1.7, "density_g_per_cm3": 7.08, "volume_Å3_per_atom": 13.53, "magnetic_order": "ferromagnetic", "kind_of_order_is_decided_in_this_method": true, "net_moment_μB_per_formula_unit": 2.12, "dimensions_of_bonding": 3, "is_polar": false, "nearest_neighbours_Å": {"Cu–Cu": 2.57, "Ti–Cu": 2.57}, "neighbours": {"Ti1": "10 Cu (8 at 2.57 and 2 at 2.78 Å) and 2 Ti at 3.03 Å", "Ti2": "9 Cu (4 at 2.59 and 5 at 2.75 Å) and 5 Ti (2 at 2.79, 1 at 3.03 and 2 at 3.38 Å)", "Cu1": "8 Cu at 2.57 Å and 4 Ti (2 at 2.75 and 2 at 2.78 Å) [cuboctahedron]", "Cu2": "6 Ti (2 at 2.57, 2 at 2.59 and 2 at 2.75 Å) and 6 Cu at 2.57 to 3.05 Å"}, "lowest_mixture_of_other_formulas": [{"formula": "TiCu2", "space_group": "Cmcm", "share_of_atoms": 0.562, "formation_energy_eV_per_atom": -0.129, "structure_is_from": "the Materials Project"}, {"formula": "Ti3Cu4", "space_group": "I4/mmm", "share_of_atoms": 0.438, "formation_energy_eV_per_atom": -0.14, "structure_is_from": "the Materials Project"}], "energy_above_that_mixture_meV_per_atom": 85}, "notes_on_the_results": {"notes": ["Another structure of this formula, one from Alexandria in space group P4/mmm, lies 58 meV per atom below the crystal. That structure has a formation energy of −0.107 eV per atom and 13.5 Å³ per atom, and is listed with 8 atoms in its primitive cell. On its own mesh of k-points, that structure's gap is zero in r²SCAN."]}, "run_times": {"relaxation_and_ground_state": ["The learned potential PET-MAD, first guess at the structure, which DFT may not use (8 atoms): 14 s on 4 vCPUs (AMD EPYC).", "r²SCAN single point, 7 runs (8 atoms): from 10 s (297 k-points, light settings) to 45 s (297 k-points, spin-polarised, light settings) on 4 vCPUs (Intel Xeon), summing to 2.6 min.", "r²SCAN single point, 12 runs (spin-polarised): from 12 s (16 atoms, 160 k-points, light settings) to 6.3 min (16 atoms, 540 k-points) on 16 vCPUs (Intel Xeon), summing to 11 min.", "r²SCAN relaxation, 4 runs (spin-polarised): from 31 s (8 atoms, 384 k-points, 7 steps) to 81 s (16 atoms, 540 k-points, 5 steps) on 16 vCPUs (Intel Xeon), summing to 4.2 min.", "r²SCAN single point, 2 runs (16 atoms, spin-polarised, light settings): 65 s (180 k-points) and 1.8 min (160 k-points) on 16 vCPUs (Intel Xeon).", "r²SCAN single point with band energies (8 atoms, 1,080 k-points, bands at 343 k-points, spin-polarised): 41 s on 16 vCPUs (Intel Xeon).", "Together these used 5.3 vCPU-hours."]}}